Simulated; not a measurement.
{"formula": "VO2F", "space_group": "Pbcm", "property": "Bader charges", "method": {"name": "r²SCAN+rVV10, with Bader's analysis of the density", "program": "our DFT code", "known_error": "In our tests on over 100 crystals, our DFT code's and VASP's mean charges of an element differed by 0.01 e in the median, and by about 0.3 e at most, in perchlorates, where our DFT code's match a calculation with all the electrons."}, "notes": ["Sites are numbered by element in the order of the structure's list, and are given only where an element's atoms differ by 0.05 e or more.", "A Bader charge is not an oxidation state: in a salt it's usually smaller, and in an alloy it also counts how the atoms share the space.", "Our own script averages the atoms' charges, and gives any maximum of the density on a bond between two like atoms of a non-metal or metalloid to those atoms.", "The remaining notes are on the crystal's structure and ground state.", "In our tests on thirteen oxides of pentavalent V, the gap in r²SCAN was from 13% narrower than the measured one to 30% wider, and more often wider."], "structure": {"cell": {"a": 6.943, "b": 5.469, "c": 5.892}, "sites": [["V", "4d", 0.2293, 0.0906, 0.25], ["O", "4c", 0.2892, 0.25, 0], ["O", "4d", 0.0086, 0.0244, 0.25], ["F", "4d", 0.3527, 0.8144, 0.25]], "relaxed_in": "r²SCAN+rVV10", "starting_structure": "a calculated one from the Alexandria database"}, "values": {"mean_charges_e": {"V": 2.33, "O": -0.87, "F": -0.6}, "charges_of_unlike_sites_e": {"O1": -1.0, "O2": -0.74}, "mean_basin_volumes_Å3": {"V": 7.5, "O": 15.8, "F": 16.8}}, "ground_state": {"method": "r²SCAN+rVV10", "program": "our DFT code", "energy_above_hull_meV_per_atom": 44, "magnetic_order": "none"}, "notes_on_the_results": {"notes": ["The remaining notes are on the crystal's structure and ground state.", "The crystal's relaxation began in space group P2_1/c with 16 atoms in the primitive cell, and ended within 0.03 Å of the higher symmetry of space group Pbcm.", "Another structure of this formula, one from the Materials Project in space group Cc, lies 43 meV per atom below the crystal."]}, "run_times": {"this_property": ["Our DFT code, r²SCAN+rVV10 single point with Bader charges (16 atoms, 160 k-points): 40 s on 4 vCPUs (Intel Xeon)."]}}